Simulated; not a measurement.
{"formula": "Na4P2S6", "space_group": "C2/m", "property": "Seebeck coefficient against doping and temperature", "of": {"carriers": "electrons"}, "method": {"name": "Boltzmann equation at a constant relaxation time, on HSE06's bands with spin–orbit coupling, as our own script fitted them to its levels and r²SCAN's", "program": "The DFT code and BoltzTraP2 26.3.1", "known_error": "In our only tests with gaps over 1 eV in r²SCAN, on three oxides and TiCoSb, whose gaps reach 2.2 eV, it fell short of all 14 measured coefficients, typically by a third."}, "notes": ["BoltzTraP2 interpolated the bands from 234 k-points that symmetry leaves distinct, and misses further points near the edges by about 1 meV.", "Each mass is that of one parabolic band with as many electrons and the same conductivity or Seebeck coefficient.", "The values without an axis are for grains of all orientations side by side. In so low a symmetry the axes are the conductivity's principal ones, which are found anew at each doping and temperature.", "While one sign of carrier conducts, the coefficient depends on how the relaxation time changes with energy, and not on its length. The second set of values has scattering in proportion to the density of states, which in doped crystals missed measurements by more, nearly always falling short, and sometimes had the wrong sign.", "Doping only moves the Fermi level in the static crystal's bands, which is crude at 10²¹ per cm³. Phonon drag and polarons are left out, and whether the crystal can be so doped or so heated isn't calculated.", "The remaining notes are on the crystal's structure and ground state.", "The gap in r²SCAN is typically 20 to 30% too narrow, by our tests."], "caution": "The crystal's structure or ground state is in some doubt; see the notes after the results.", "values": {"net_doping_per_cm3": [1e+18, 1e+19, 1e+20, 1e+21], "seebeck_coefficient_microvolt_per_K": {"300 K": [-449, -256, -101, -36], "600 K": [-559, -363, -186, -67], "900 K": [-630, -433, -245, -93]}, "seebeck_coefficient_with_scattering_by_density_of_states_microvolt_per_K": {"300 K": [-390, -200, -50, -5], "600 K": [-481, -285, -106, -5], "900 K": [-541, -344, -155, -16]}, "seebeck_coefficient_by_axis_microvolt_per_K": {"best conducting": {"300 K": [-452, -259, -105, -36], "600 K": [-564, -368, -192, -68], "900 K": [-634, -437, -249, -92]}, "second": {"300 K": [-449, -256, -102, -34], "600 K": [-560, -364, -187, -63], "900 K": [-628, -431, -243, -87]}, "third": {"300 K": [-440, -246, -83, -48], "600 K": [-535, -338, -160, -93], "900 K": [-615, -418, -235, -131]}}, "conductivity_over_relaxation_time_1e18_per_ohm_m_s": {"300 K": [0.044, 0.43, 4.0, 27], "600 K": [0.038, 0.38, 3.6, 24], "900 K": [0.032, 0.32, 3.0, 21]}, "conductivity_over_relaxation_time_by_axis_1e18_per_ohm_m_s": {"best conducting": {"300 K": [0.059, 0.59, 5.5, 40], "600 K": [0.053, 0.53, 5.1, 36], "900 K": [0.046, 0.45, 4.3, 31]}, "second": {"300 K": [0.056, 0.56, 5.1, 35], "600 K": [0.05, 0.49, 4.6, 31], "900 K": [0.041, 0.41, 3.9, 27]}, "third": {"300 K": [0.016, 0.16, 1.3, 5.5], "600 K": [0.012, 0.12, 1.0, 5.5], "900 K": [0.0092, 0.091, 0.83, 5.5]}}, "fermi_level_above_the_conduction_band_bottom_eV": {"300 K": [-0.07, 0.0, 0.1, 0.32], "600 K": [-0.2, -0.08, 0.06, 0.3], "900 K": [-0.37, -0.19, 0.01, 0.27]}, "conductivity_mass_in_electron_masses": {"300 K": [0.64, 0.65, 0.71, 1.0], "600 K": [0.73, 0.74, 0.79, 1.2], "900 K": [0.88, 0.88, 0.93, 1.3]}, "seebeck_mass_in_electron_masses": {"300 K": [0.71, 0.71, 0.79, 1.2], "600 K": [0.83, 0.84, 0.92, 1.2], "900 K": [0.96, 0.96, 1.0, 1.1]}, "highest_power_factor_over_relaxation_time_1e10_W_per_m_K2_s": {"300 K": 5.2, "600 K": 15, "900 K": 23}, "doping_at_that_power_factor_per_cm3": {"300 K": 4e+20, "600 K": 4e+20, "900 K": 4e+20}, "seebeck_coefficient_at_that_power_factor_microvolt_per_K": {"300 K": -60, "600 K": -115, "900 K": -152}, "with_a_coefficient_of_at_least_100_microvolt_per_K": {"highest_power_factor_over_relaxation_time_1e10_W_per_m_K2_s": {"300 K": 4.1}, "doping_at_that_power_factor_per_cm3": {"300 K": 1e+20}, "seebeck_coefficient_at_that_power_factor_microvolt_per_K": {"300 K": -101}}, "gap_of_these_bands_eV": 3.85}, "structure": {"cell": {"a": 6.747, "b": 11.214, "c": 7.53, "beta": 107.03}, "sites": [["Na", "4g", 0, 0.1627, 0], ["Na", "4h", 0, 0.3159, 0.5], ["P", "4i", 0.4457, 0, 0.8421], ["S", "4i", 0.2947, 0, 0.2426], ["S", "8j", 0.2232, 0.3488, 0.2314]], "relaxed_in": "r²SCAN", "starting_structure": "a calculated one from the Materials Project"}, "ground_state": {"method": "r²SCAN", "program": "dft", "energy_above_hull_meV_per_atom": 0, "magnetic_order": "none"}, "notes_on_the_results": {"notes": ["The bands are r²SCAN's, corrected by a fit to HSE06's own levels at 48 k-points. Near the edges the fit misses a point that is left out of it by about 3 meV, on average.", "The bands have a gap of 3.85 eV, against a gap of 3.19 eV in r²SCAN with spin–orbit coupling.", "Within 0.3 eV of their bottom, the conduction bands have minima at the zone-boundary point k = (0, 0, 0.5) (one valley). Here k is in the reciprocal axes of the conventional cell. Valleys with a barrier of under 15 meV between them count as one.", "The highest power factor is sought among the dopings of 10¹⁷ to 10²¹ per cm³ that give the coefficient the carriers' own sign, and leave the Fermi level within 0.5 eV of the gap. At 300 K its coefficient is under 100 μV/K in size, so the carriers' own conduction of heat would leave a poor thermoelectric.", "The remaining notes are on the crystal's structure and ground state.", "Learned potentials relaxed some other structures of this formula and put them higher, and DFT didn't calculate them, so one may still be lower."]}, "run_times": {"this_property": ["r²SCAN+SOC single point with band energies, 7 runs (12 atoms, 32 k-points): from 6 s (bands at 5 k-points) to 26 s (bands at 109 k-points) on 16 vCPUs (AMD EPYC), summing to 87 s.", "Gaussian-process model of a hybrid's correction to the bands, 3 runs: 1 to 2 s each on 4 vCPUs, summing to 5 s.", "HSE06+SOC single point with band energies, 2 runs (12 atoms, 18 k-points, light settings): 70 s (bands at 18 k-points) and 80 s (bands at 22 k-points) on 16 vCPUs (AMD EPYC).", "BoltzTraP2, band interpolation and Boltzmann transport (12 atoms, 11 bands, 234 irreducible k-points): 7 s on 4 vCPUs (AMD EPYC).", "BoltzTraP2, band interpolation and search for valleys (12 atoms, 11 bands, 234 irreducible k-points): 3 s on 4 vCPUs (AMD EPYC).", "Together these used 64 vCPU-minutes."]}}